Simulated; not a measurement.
{"formula": "K3ZnH5", "space_group": "I4/mcm", "property": "surface energy and band edges", "of": {"face": "(1 1 0)", "terminations": ["K2H2, with K at 0.75 Å beneath it as cut", "K, with 2 H at 0.57 Å beneath it as cut"]}, "method": {"name": "r²SCAN on a slab, with HSE06 for the band edges that are marked so", "program": "dft", "known_error": "In our tests on ten faces, ionisation energies were on average 0.4 eV off in HSE06 and 0.8 in r²SCAN, and up to 1.1 and 1.7 too low (MgO), and seven faces' affinities 0.3 and 0.4 eV off on average, and up to 0.9 and 1.2; the surface energy is untested."}, "notes": ["The band edges are the crystal's own, and leave out the face's states in the gap, which either side may hold.", "The cut breaks 27.3 K–H (2.74 to 3.11 Å) bonds per nm², for the two new faces together.", "The slab's two sides differ, so its energy and stress are their means, and any pair of numbers is in the order of the terminations.", "The slab is bare and stoichiometric. A learned potential (PET-OMat) chose its cut and starting positions, from which r²SCAN relaxed it, with its middle held. A reconstruction may have been missed.", "The remaining notes are on the crystal's structure and ground state.", "The gap in r²SCAN is typically 20 to 30% too narrow, by our tests."], "caution": "Some of these results are doubtful; see the notes after them.", "values": {"mean_surface_energy_J_per_m2": 0.32, "ionisation_energy_eV": [4.4, 3.75], "electron_affinity_eV": [0.23, -0.42], "ionisation_energy_hse06_eV": [4.88, 4.26], "electron_affinity_hse06_eV": [0.07, -0.56], "filled_surface_states_above_valence_top_eV": 0.25, "mean_tensile_surface_stress_averaged_over_directions_N_per_m": 0.1, "outer_atoms_move_out_from_slab_middle_A": [{"K": -0.27, "H": -0.06}, {"K": -0.17}]}, "structure": {"cell": {"a": 7.462, "c": 11.124}, "sites": [["K", "4a", 0, 0, 0.25], ["K", "8h", 0.179, 0.679, 0], ["Zn", "4b", 0, 0.5, 0.25], ["H", "4c", 0, 0, 0], ["H", "16l", 0.125, 0.625, 0.3379]], "relaxed_in": "r²SCAN", "starting_structure": "a measured one, of the deuterated compound, from the Crystallography Open Database", "slab": {"atoms": 54, "thickness_A": 15.8, "surface_cell": {"a": 7.67, "b": 7.67, "gamma": 93.0}}}, "ground_state": {"method": "r²SCAN", "program": "dft", "energy_above_hull_meV_per_atom": 0, "magnetic_order": "none"}, "notes_on_the_results": {"notes": ["The slab's lowest empty level lies 0.8 eV below the crystal's conduction band. It isn't counted as a state of the face, since it is bound by under 0.7 eV, if at all, and so probably spreads into the vacuum.", "Another cut of this face gives 0.41 J/m².", "Another cut of this face, which the learned potential puts about as low or lower, wasn't calculated to the end or failed a check."]}, "run_times": {"this_property": ["The learned potential PET-OMat, first guess at the structure, which DFT may not use (18 atoms): 10 s on 4 vCPUs (AMD EPYC).", "The learned potential PET-OMat, screening and relaxations of candidate slabs, 3 runs (at most 128 atoms): from 2.1 min (1 face) to 7.9 min (12 faces) on 16 vCPUs (AMD EPYC), summing to 14 min.", "r²SCAN relaxation in a fixed cell, 8 runs (cell with vacuum): from 13 s (36 atoms, 9 k-points, 4 steps) to 50 s (108 atoms, 6 k-points, 4 steps) on 16 vCPUs (AMD EPYC), summing to 3.6 min.", "r²SCAN single point, 14 runs: from 8 s (36 atoms, 24 k-points) to 4.2 min (108 atoms, 32 k-points, cell with vacuum) on 16 vCPUs, summing to 9.4 min.", "r²SCAN single point, 6 runs: from 11 s (18 atoms, 45 k-points) to 39 s (54 atoms, 4 k-points, cell with vacuum) on 4 vCPUs (AMD EPYC), summing to 2.4 min.", "r²SCAN single point with band energies, 4 runs (cell with vacuum): from 31 s (54 atoms, 9 k-points, bands at 13 k-points) to 93 s (108 atoms, 6 k-points, bands at 17 k-points) on 16 vCPUs, summing to 3.5 min.", "r²SCAN single point with band energies, 2 runs (18 atoms, bands at 1 k-point): 6 s (16 k-points) and 6 s (3×3×3 k-mesh) on 4 vCPUs (AMD EPYC).", "HSE06 single point with band energies (18 atoms, 16 k-points, bands at 2 k-points): 11 s on 16 vCPUs (AMD EPYC).", "HSE06 single point, 4 runs (cell with vacuum): from 26 s (36 atoms, 4 k-points) to 60 s (54 atoms, 4 k-points) on 16 vCPUs (AMD EPYC), summing to 2.7 min.", "Together these used 9.1 vCPU-hours.", "These runs were for 5 cuts of its faces together."]}}